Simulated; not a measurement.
{"formula": "Pt2InAl", "space_group": "P6_3/mmc", "property": "Bader charges", "method": {"name": "r²SCAN, with Bader's analysis of the density", "program": "our DFT code", "known_error": "In our tests on over 100 crystals, our DFT code's and VASP's mean charges of an element differed by 0.01 e in the median, and by about 0.3 e at most, in perchlorates, where our DFT code's match a calculation with all the electrons."}, "notes": ["A Bader charge is not an oxidation state: in a salt it's usually smaller, and in an alloy it also counts how the atoms share the space.", "Our own script averages the atoms' charges, and gives any maximum of the density on a bond between two like atoms of a non-metal or metalloid to those atoms.", "Electrons between the atoms, as in an electride, count as an atom's unless the density has a maximum there.", "The values leave out spin–orbit coupling."], "values": {"mean_charges_e": {"Pt": -1.5, "In": 0.92, "Al": 2.08}, "mean_basin_volumes_Å3": {"Pt": 23.3, "In": 16.1, "Al": 5.8}}, "structure": {"cell": {"a": 4.146, "c": 9.221}, "sites": [["Pt", "4f", "1/3", "2/3", 0.5929], ["In", "2c", "1/3", "2/3", 0.25], ["Al", "2a", 0, 0, 0]], "relaxed_in": "r²SCAN", "starting_structure": "a calculated one from the Alexandria database"}, "ground_state": {"method": "r²SCAN", "program": "our DFT code", "energy_above_hull_meV_per_atom": 75, "magnetic_order": "none"}, "run_times": {"this_property": ["Our DFT code, r²SCAN single point with Bader charges (8 atoms, 864 k-points): 19 s on 4 vCPUs (AMD EPYC)."]}}